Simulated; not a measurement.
{"material": "amorphous SiO₂/largely crystalline HfO₂ with an oxide layer of 75% Ge and 25% Ba", "family": "dipole layers between amorphous silica and largely crystalline hafnia", "design": {"dopant": "Ba", "codopant": "Ge", "share": 75}, "added_cations_1e14_per_cm2": {"Ba": 1.81, "Ge": 5.44}, "method": "Learned potentials made this structure. NEP89 quenched the two films, and PET-MAD relaxed them, and then, with every mass set to 25 u, melted the middle of the stack at 5000 K, held it at 3200 K for 4.5 ps, cooled it to 1400 K in 9 ps and then to 100 K, and relaxed it. r²SCAN at 500 eV (PAW, Γ point, dipole correction) then relaxed it for up to 12 steps, towards 0.12 eV/Å. Atoms tagged 0 stayed where the potentials put them, and those tagged 2 moved as one body. The undoped stacks' and crystalline oxides' values were calculated beforehand in the DFT code, with the same PAW files. A threshold shift is the vacuum step of a blank, which is the same stack with a layer of HfO₂, less this stack's.", "check_against_measurements": "This method missed its check: for six elements, differences between mean shifts were 0.32 V off, where 0.25 was allowed and predicting no change gives 0.44. That supports a large change's direction, and not its size. The other quantities are unchecked. No measured shift was compared for Ba. No measured shift was compared for Ge.", "limits": "There is no silicon channel, gate metal or fixed charge, and the layer was put at the interface by hand. The potentials have no explicit long-range electrostatics. PET-MAD's energies favour large dipoles more than r²SCAN's do, so it probably exaggerates differences between layers. The slab's free faces can set its gap. The melt's height is fixed by an assumed volume for each oxide, which the added thickness mostly repeats.", "note": "This is one small glass. Its step scatters from glass to glass by 0.6 to 1.2 V, depending on the layer, so only the mean of many is a prediction. A state's shares are as the DFT code divides it among the atoms, and another division would give other shares.", "zero_of_the_shifts": "The blank only adds HfO₂ to HfO₂, which should shift nothing, yet its vacuum step lies 0.26 ± 0.05 V from that of the stack with no layer, for an unknown cause. So the zero of these shifts is unsure by about that much, and those from the blank were mostly more negative than the measured ones.", "threshold_shift_of_all_cells_V": {"mean": -0.513, "standard_error": 0.077, "cells": 126, "mean_from_the_stack_with_no_layer": -0.243}, "r2SCAN": {"vacuum_step_hafnia_less_silica_eV": -0.064, "slab_gap_eV": 3.455, "highest_filled_state_shares": {"O": 0.96, "Si": 0.0, "Hf": 0.02, "Ge": 0.02, "Ba": 0.0}, "lowest_empty_state_shares": {"O": 0.63, "Si": 0.08, "Hf": 0.03, "Ge": 0.24, "Ba": 0.02}, "threshold_shift_V": -1.107, "largest_force_left_eV_per_angstrom": 0.091, "dopants": {"Ba": {"effective_coordination_number": 4.53, "oxygen_bond_angstrom": 2.621, "share_of_its_oxygens_on_Si": 0.2, "share_of_its_oxygens_on_Hf": 0.6}, "Ge": {"effective_coordination_number": 3.92, "oxygen_bond_angstrom": 1.76, "share_of_its_oxygens_on_Si": 0.11, "share_of_its_oxygens_on_Hf": 0.58}}, "Si_O_Si_bridges": 47, "oxygens_on_one_Si": 2, "O_O_bonds": 0}, "structure_from_the_learned_potentials": {"cell_angstrom": [10.5, 10.5, 29.0], "elements": "O O O O O Si Si O O O O O O O Si O O Si O O O Si Si Si Si O O Si O O O Si O Si O O O O O O O Si O O O Si O Si O O Si Si O O Si O Si O O Si Si O O O Si O Si O O Si O Si Hf Hf Hf Hf Hf O O O O Hf O O Hf O Hf Hf Hf O O O O Hf O Hf O O O O O O O O O O O O O O O Hf Hf O Hf O Hf O O O Hf O Hf O O O O Hf O Hf O Hf Hf Hf O O O O O O O O O Hf O O O O Ge O Ge O O Ge Ge Ba O O O O Ge O Ge O O Ba", "tags": "1110111100111110000111101000101100000110110110000100000100101100011000012121212121222121221112221112222122112112122122121111221111112122122122111111111111111111111111", "positions_angstrom": [[3.375, 8.429, 12.578], [2.328, 7.485, 10.316], [2.184, 4.546, 9.996], [6.349, 4.383, 5.729], [6.806, 9.024, 9.162], [3.204, 7.101, 11.621], [1.944, 4.411, 11.588], [4.708, 6.774, 11.199], [3.03, 7.819, 6.082], [0.044, 4.913, 8.46], [10.394, 10.487, 10.27], [8.169, 3.384, 12.121], [7.976, 10.374, 11.059], [6.61, 5.157, 11.564], [2.862, 9.963, 12.184], [4.617, 9.996, 6.25], [5.6, 1.878, 5.736], [1.66, 4.864, 8.516], [2.139, 3.711, 7.484], [8.651, 6.889, 16.26], [7.261, 7.714, 11.357], [6.694, 3.551, 11.407], [2.464, 8.829, 9.406], [7.954, 4.515, 5.994], [6.248, 6.544, 10.847], [3.749, 8.804, 8.43], [10.024, 2.492, 7.415], [2.183, 3.877, 5.863], [6.587, 2.998, 9.884], [4.959, 3.397, 7.809], [1.632, 10.161, 13.205], [9.644, 3.147, 11.436], [3.728, 3.622, 5.433], [8.817, 10.15, 6.13], [9.662, 0.844, 5.398], [1.021, 2.878, 5.268], [1.15, 9.013, 8.428], [5.491, 2.846, 12.235], [6.436, 6.423, 9.246], [2.187, 6.271, 7.921], [0.33, 4.187, 11.872], [4.086, 2.185, 11.71], [5.723, 0.973, 8.208], [9.265, 8.419, 9.739], [2.586, 9.969, 10.572], [6.803, 7.678, 8.28], [1.872, 5.429, 5.454], [10.202, 9.527, 8.912], [5.679, 7.827, 7.111], [3.897, 0.712, 12.374], [5.149, 3.364, 6.181], [10.038, 2.383, 5.787], [9.385, 9.998, 7.631], [8.171, 4.303, 7.609], [5.798, 0.552, 6.626], [4.188, 2.094, 10.08], [9.48, 3.697, 8.357], [8.848, 3.365, 5.247], [10.049, 1.715, 11.988], [4.233, 8.568, 6.916], [7.846, 8.9, 10.401], [9.335, 3.148, 9.857], [7.244, 10.468, 6.246], [8.555, 5.945, 5.477], [9.135, 7.288, 6.196], [2.825, 3.149, 12.096], [5.365, 2.354, 8.987], [8.223, 7.359, 7.555], [0.26, 7.228, 6.374], [1.817, 6.752, 6.409], [8.934, 8.699, 5.395], [9.476, 0.244, 11.664], [1.084, 1.364, 23.316], [5.549, 4.725, 19.61], [3.679, 3.114, 22.232], [0.17, 8.384, 19.666], [8.927, 6.614, 22.208], [6.58, 2.908, 19.44], [2.562, 4.863, 21.936], [6.478, 6.602, 19.887], [7.807, 4.865, 21.924], [2.709, 3.023, 18.373], [5.05, 3.118, 23.705], [7.492, 10.108, 23.742], [6.344, 1.362, 23.328], [9.16, 10.079, 20.058], [3.68, 6.616, 22.229], [8.344, 3.381, 18.082], [8.925, 10.114, 22.207], [2.236, 3.112, 23.753], [8.461, 9.86, 15.986], [1.233, 6.669, 19.943], [2.688, 9.966, 16.047], [6.344, 4.864, 23.325], [10.294, 3.114, 23.683], [1.088, 4.862, 23.318], [3.808, 1.287, 18.208], [8.942, 1.357, 18.223], [9.944, 3.301, 16.655], [5.089, 1.37, 21.746], [5.089, 8.364, 21.745], [7.493, 6.614, 23.739], [2.235, 6.614, 23.745], [3.936, 10.033, 20.062], [7.808, 8.363, 21.921], [10.336, 1.367, 21.727], [9.274, 3.16, 20.047], [1.185, 1.262, 17.868], [10.337, 8.368, 21.728], [9.437, 5.12, 18.294], [7.461, 3.079, 16.262], [6.346, 8.362, 23.323], [7.993, 6.666, 18.436], [7.492, 3.115, 23.741], [1.088, 8.365, 23.316], [3.983, 6.534, 19.92], [3.677, 10.117, 22.228], [5.048, 10.117, 23.7], [4.051, 8.432, 18.047], [2.234, 10.115, 23.749], [2.669, 10.039, 18.25], [9.153, 6.874, 20.089], [5.27, 1.343, 19.587], [6.475, 10.185, 19.772], [10.295, 6.615, 23.683], [5.048, 6.616, 23.705], [4.044, 3.12, 20.117], [5.361, 8.346, 19.603], [1.508, 8.281, 18.031], [2.71, 6.678, 18.318], [4.424, 4.275, 17.954], [0.306, 4.833, 19.699], [8.925, 3.115, 22.208], [10.447, 1.325, 19.622], [2.561, 1.366, 21.933], [10.336, 4.862, 21.73], [3.42, 6.043, 16.436], [2.563, 8.368, 21.935], [5.087, 4.869, 21.746], [1.242, 10.153, 19.769], [10.292, 10.12, 23.682], [7.808, 1.364, 21.93], [9.411, 8.625, 18.004], [7.848, 10.151, 18.29], [0.374, 8.586, 15.221], [6.875, 8.65, 14.045], [1.816, 4.879, 18.332], [0.396, 1.04, 15.147], [0.744, 2.238, 16.369], [4.818, 2.941, 15.617], [6.222, 1.914, 15.979], [9.222, 10.15, 13.191], [6.726, 0.986, 14.533], [1.336, 10.076, 14.962], [4.598, 4.682, 16.201], [4.865, 8.12, 15.446], [1.265, 2.952, 19.817], [6.955, 4.993, 18.07], [5.781, 5.579, 15.326], [6.289, 0.845, 17.421], [9.468, 8.398, 16.217], [2.47, 5.801, 12.281], [7.767, 10.056, 14.297], [6.795, 8.336, 18.028], [2.273, 3.056, 16.37], [8.073, 5.004, 14.663]]}, "structure_after_r2SCAN": {"cell_angstrom": [10.5, 10.5, 29.0], "elements": "O O O O O Si Si O O O O O O O Si O O Si O O O Si Si Si Si O O Si O O O Si O Si O O O O O O O Si O O O Si O Si O O Si Si O O Si O Si O O Si Si O O O Si O Si O O Si O Si Hf Hf Hf Hf Hf O O O O Hf O O Hf O Hf Hf Hf O O O O Hf O Hf O O O O O O O O O O O O O O O Hf Hf O Hf O Hf O O O Hf O Hf O O O O Hf O Hf O Hf Hf Hf O O O O O O O O O Hf O O O O Ge O Ge O O Ge Ge Ba O O O O Ge O Ge O O Ba", "tags": "1110111100111110000111101000101100000110110110000100000100101100011000012121212121222121221112221112222122112112122122121111221111112122122122111111111111111111111111", "positions_angstrom": [[3.536, 8.474, 12.462], [2.359, 7.51, 10.313], [2.183, 4.566, 9.998], [6.349, 4.383, 5.729], [6.836, 9.043, 9.133], [3.247, 7.101, 11.602], [1.948, 4.441, 11.597], [4.719, 6.619, 11.203], [3.03, 7.819, 6.082], [0.044, 4.913, 8.46], [10.464, 10.528, 10.191], [8.201, 3.314, 12.11], [8.05, 10.428, 11.016], [6.791, 5.167, 11.474], [3.008, 10.004, 12.065], [4.617, 9.996, 6.25], [5.6, 1.878, 5.736], [1.66, 4.864, 8.516], [2.139, 3.711, 7.484], [8.962, 6.97, 16.004], [7.217, 7.76, 11.318], [6.748, 3.559, 11.386], [2.468, 8.843, 9.39], [7.954, 4.515, 5.994], [6.272, 6.532, 10.831], [3.749, 8.804, 8.43], [10.024, 2.492, 7.415], [2.183, 3.877, 5.863], [6.622, 2.973, 9.868], [4.959, 3.397, 7.809], [1.742, 10.198, 13.006], [9.675, 3.151, 11.422], [3.728, 3.622, 5.433], [8.817, 10.15, 6.13], [9.662, 0.844, 5.398], [1.021, 2.878, 5.268], [1.15, 9.013, 8.428], [5.494, 2.96, 12.204], [6.41, 6.432, 9.224], [2.187, 6.271, 7.921], [0.33, 4.226, 11.869], [4.117, 2.252, 11.697], [5.723, 0.973, 8.208], [9.278, 8.438, 9.762], [2.675, 10.026, 10.476], [6.803, 7.678, 8.28], [1.872, 5.429, 5.454], [10.202, 9.527, 8.912], [5.679, 7.827, 7.111], [4.034, 0.747, 12.3], [5.149, 3.364, 6.181], [10.038, 2.383, 5.787], [9.385, 9.998, 7.631], [8.171, 4.303, 7.609], [5.798, 0.552, 6.626], [4.185, 2.163, 10.065], [9.48, 3.697, 8.357], [8.848, 3.365, 5.247], [10.148, 1.731, 11.927], [4.233, 8.568, 6.916], [7.85, 8.943, 10.4], [9.347, 3.152, 9.849], [7.244, 10.468, 6.246], [8.555, 5.945, 5.477], [9.135, 7.288, 6.196], [2.826, 3.173, 12.095], [5.378, 2.361, 8.989], [8.223, 7.359, 7.555], [0.26, 7.228, 6.374], [1.817, 6.752, 6.409], [8.934, 8.699, 5.395], [9.587, 0.261, 11.582], [1.525, 1.469, 23.016], [5.93, 4.842, 19.309], [4.119, 3.219, 21.931], [0.593, 8.49, 19.374], [9.367, 6.719, 21.908], [6.971, 3.012, 19.139], [3.003, 4.968, 21.636], [6.896, 6.71, 19.627], [8.248, 4.97, 21.623], [3.092, 3.145, 18.048], [5.49, 3.223, 23.405], [7.932, 10.214, 23.441], [6.784, 1.468, 23.027], [9.586, 10.182, 19.76], [4.12, 6.721, 21.928], [8.702, 3.481, 17.816], [9.365, 10.219, 21.907], [2.676, 3.217, 23.452], [8.775, 9.936, 15.767], [1.672, 6.777, 19.643], [3.015, 10.087, 15.755], [6.784, 4.969, 23.025], [10.734, 3.219, 23.383], [1.529, 4.967, 23.018], [4.172, 1.4, 17.908], [9.324, 1.466, 17.933], [10.24, 3.422, 16.288], [5.529, 1.475, 21.446], [5.53, 8.469, 21.444], [7.933, 6.719, 23.439], [2.675, 6.72, 23.445], [4.353, 10.139, 19.748], [8.249, 8.468, 21.62], [10.776, 1.472, 21.426], [9.685, 3.264, 19.743], [1.536, 1.374, 17.561], [10.777, 8.473, 21.428], [9.818, 5.211, 17.999], [7.734, 3.167, 16.044], [6.786, 8.467, 23.023], [8.382, 6.762, 18.183], [7.932, 3.22, 23.441], [1.528, 8.47, 23.016], [4.409, 6.615, 19.594], [4.118, 10.222, 21.928], [5.488, 10.222, 23.4], [4.441, 8.531, 17.748], [2.674, 10.22, 23.449], [3.067, 10.147, 17.965], [9.604, 6.956, 19.795], [5.656, 1.448, 19.286], [6.882, 10.302, 19.512], [10.735, 6.72, 23.382], [5.489, 6.721, 23.404], [4.445, 3.234, 19.802], [5.772, 8.456, 19.308], [1.902, 8.386, 17.731], [3.102, 6.78, 18.024], [4.814, 4.382, 17.632], [0.701, 4.95, 19.398], [9.366, 3.22, 21.908], [10.847, 1.434, 19.327], [3.001, 1.472, 21.633], [10.777, 4.968, 21.43], [3.773, 6.124, 16.119], [3.004, 8.473, 21.635], [5.527, 4.974, 21.445], [1.66, 10.267, 19.468], [10.733, 10.225, 23.382], [8.248, 1.469, 21.63], [9.796, 8.716, 17.736], [8.241, 10.26, 18.036], [0.698, 8.642, 15.007], [7.102, 8.73, 13.849], [2.186, 4.992, 18.015], [0.647, 1.119, 14.929], [1.059, 2.36, 16.091], [5.12, 2.998, 15.334], [6.518, 1.995, 15.74], [9.455, 10.074, 13.045], [7.034, 1.088, 14.286], [1.592, 10.165, 14.773], [4.947, 4.761, 15.868], [5.113, 8.184, 15.173], [1.668, 3.064, 19.503], [7.331, 5.113, 17.783], [6.105, 5.619, 14.934], [6.628, 0.916, 17.165], [9.78, 8.468, 15.971], [2.451, 5.843, 12.278], [7.998, 10.114, 14.137], [7.193, 8.444, 17.774], [2.582, 3.178, 16.047], [8.496, 5.023, 14.494]]}, "run_times": ["melt and quench of 2 cells with the learned potential PET-MAD, 64 runs (166 atoms): 2,185 to 6,612 s each on 4 vCPUs (AMD EPYC, Intel Xeon).", "r²SCAN relaxation, 128 runs (166 atoms): 106 to 1,053 s each on 16 vCPUs (AMD EPYC, Intel Xeon).", "HSE06 single point, 4 runs (166 atoms): 388 to 528 s each on 16 vCPUs (AMD EPYC)."]}